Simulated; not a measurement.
{"formula": "Ni3Pt2Al4", "space_group": "C2/m", "property": "orbital make-up of the electronic states", "method": {"name": "r²SCAN, with Löwdin's projections of the states", "program": "our DFT code", "known_error": "In our tests on 61 crystals, our DFT code and VASP agreed within 0.05 eV on a centre and 1 point on a share nine times in ten, but another choice of orbitals often changes a share by 10 to 60% of itself, and typically moves a centre by 0.1 eV, or by 0.3 for an early metal's d and 0.7 for a metal's p."}, "notes": ["Our DFT code projects the states on free atoms' orbitals, made orthogonal by Löwdin's method, and our own script averages over energy, so counts and shares are approximate.", "A shell's centre is the mean energy of the middle 80% of its filled states, over all its element's atoms, and its marks are the means around their 10% and 90% points. Its count includes its share of the bonds, so a formally empty shell has one too.", "Energies are from the Fermi level, and states are counted down to −12 eV, or −17 for Al 3p. A shell may have gaps between its marks, so its centre is a mean and needn't be a level. Weight in a distant band can pull a mark far out, and the centre too.", "Densities of states are of both spins, and are converged to about 5%, except beside narrow peaks and in dips. Those at the Fermi level are averaged over about 0.1 eV, so beside a steep edge they take in its tail.", "The rest of the states lies in shells that aren't named, such as most elements' outer s, or in no orbital, as between the atoms. Most metals' empty p shells aren't projected on, so their neighbours' counts and shares take in part of that weight.", "These states are calculated without spin–orbit coupling, which would split Pt 5d."], "structure": {"cell": {"a": 7.773, "b": 3.87, "c": 7.83, "beta": 100.87}, "sites": [["Ni", "2a", 0, 0, 0], ["Ni", "4i", 0.3429, 0, 0.4331], ["Pt", "4i", 0.3246, 0, 0.7837], ["Al", "4i", 0.0201, 0, 0.3419], ["Al", "4i", 0.3413, 0, 0.1125]], "relaxed_in": "r²SCAN", "starting_structure": "a calculated one from the Alexandria database"}, "values": {"filled_shells": {"Ni 3d": {"electrons_per_atom": 8.9, "centre_eV": -1.93, "lower_mark_eV": -3.7, "upper_mark_eV": -0.8}, "Pt 5d": {"electrons_per_atom": 9.0, "centre_eV": -4.67, "lower_mark_eV": -6.6, "upper_mark_eV": -2.1}, "Al 3p": {"electrons_per_atom": 2.3, "centre_eV": -4.78, "lower_mark_eV": -8.7, "upper_mark_eV": -1.3}}, "states_at_the_fermi_level_per_eV_per_atom": 0.3, "mean_states_per_eV_per_atom_in_ranges_from_the_fermi_level": {"−1.5 to 0 eV": 0.84, "−0.3 to 0 eV": 0.34, "0 to 0.3 eV": 0.33, "0 to 1.5 eV": 0.31}, "shares_at_the_fermi_level_percent": {"Ni 3d": 44, "Al 3p": 29, "Pt 5d": 13, "the rest": 15}, "states_at_the_fermi_level_per_eV_per_atom_of_its_element": {"Ni 3d": 0.39, "Pt 5d": 0.17, "Al 3p": 0.19}}, "ground_state": {"method": "r²SCAN", "program": "our DFT code", "energy_above_hull_meV_per_atom": 69, "magnetic_order": "none"}, "notes_on_the_results": {"notes": ["Within 1.5 eV of the Fermi level the density of states, per eV and atom and averaged over about 0.1 eV, is highest (1.43) at −1.20 eV. It stays above half of that from −2.93 to −0.83 eV, which reaches beyond those 1.5 eV. Within 1.5 eV of the Fermi level it is lowest (0.20) at the upper end of that range."]}, "run_times": {"this_property": ["Our DFT code, r²SCAN single point with density of states (9 atoms, 500 k-points, 3,249-point k-mesh for the density of states): 53 s on 16 vCPUs (Intel Xeon)."]}}